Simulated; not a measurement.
{"material": "amorphous Hf₀.₇Zr₀.₃O₁.₄₅N₀.₃₆ on GaN", "family": "amorphous insulators on GaN and silicon carbide", "design": {"channel": "GaN", "host": "Hf", "guest": "Zr", "share": 0.3, "nitrogen": 0.2}, "what": "one periodic stack of amorphous Hf₀.₇Zr₀.₃O₁.₄₅N₀.₃₆ and GaN(0001), with two interfaces", "formula": "Ga120Hf28Zr12H18N136O65", "method": "Quenched from the melt with the learned potential PET-MAD, and partly relaxed in r²SCAN with the channel's inner planes held. The barriers use this stack's line-up, HSE06 edges for the channel, and dielectric-dependent PBE0 edges for the vibrating glass. The channel is two mirrored halves, whose backs are capped with hydrogen and face each other across a gap.", "check_against_measurements": {"summary": "Barriers for holes were compared with 18 photoemission values from three groups, mostly of simple oxides on GaN. A change of insulator within one group's values was 0.63 eV off, against 1.03 eV for predicting no change, but among the metal oxides alone it was hardly better than predicting no change. Barriers for electrons failed the same check (1.6 eV off, no better than no change), and oxynitrides, the interface's own dipole and the other properties are unchecked.", "properties": {"barrier for holes": {"bar": "missed, with an error in a change of 0.63 eV, where 0.5 was allowed and predicting no change gives 1.03", "least_change_taken_as_resolved": "0.65 eV"}}, "failed": {"barrier for electrons": "an error in a change of 1.63 eV, against a bar of 0.50 and 1.60 for predicting no change"}}, "known_limit": "Against 12 measured cases on GaN and SiC, ten of this method's conduction edges were within about 0.8 eV, as often high as low. MgO's was about 3 eV too low, and that of an oxide of Al and Ti 1.5 eV too high. So a change in the barrier for electrons between insulators was no better than predicting none.", "caveats": ["By our own rule, a cell is partly crystallised if its cations' strongest Bragg peak is over half a perfect crystal's. Glassy ones have 0.15 to 0.4 of it, and some lie between.", "The hybrid's gaps of these glasses can miss those of real films by about 2 eV either way. Silica's is 9.9 eV against a measured 8.9 (Afanas'ev and Stesmans, 2000), and MgO's barriers on GaN are 2.3 eV for holes and 0.1 for electrons, against a measured 1.2 and 2.8 (Supardan and colleagues, 2019)."], "against_photoemission": "This very pair wasn't compared. In the check's HfO₂ on GaN, the barrier for holes is 0.31 eV above the median of 2 series of measurements (whose values span 1.3 eV). Nitrogen moves the valence edge, and this design may miss by another amount.", "quench_ps": 13.8, "partly_crystallised": false, "strongest_bragg_peak_of_the_cations": 0.339, "barriers_ev": {"electrons": 0.945, "holes": 0.365}, "r2scan_gap_at_one_k_point_ev": 2.363, "largest_force_left_ev_angstrom": 0.094, "structure_from_learned_potential": {"lattice_angstrom": [[9.567, 5.524, 0.0], [-9.567, 5.524, 0.0], [0.0, 0.0, 46.866]], "sites_fractional": [["Ga", 0.9906, 0.4938, 0.597], ["Ga", 0.1591, 0.8309, 0.5987], ["Ga", 0.9915, 0.9939, 0.5998], ["Ga", 0.1584, 0.3302, 0.5989], ["Ga", 0.3248, 0.66, 0.6018], ["Ga", 0.3218, 0.163, 0.5988], ["Ga", 0.4909, 0.4945, 0.5994], ["Ga", 0.6594, 0.8269, 0.5969], ["Ga", 0.4906, 0.9971, 0.5967], ["Ga", 0.6585, 0.3299, 0.5973], ["Ga", 0.8254, 0.6616, 0.5989], ["Ga", 0.8255, 0.1604, 0.5968], ["N", 0.1607, 0.6633, 0.5862], ["N", 0.3241, 0.9969, 0.5848], ["N", 0.156, 0.1616, 0.585], ["N", 0.326, 0.4982, 0.5853], ["N", 0.4907, 0.8275, 0.5858], ["N", 0.4913, 0.3281, 0.5849], ["N", 0.6582, 0.6601, 0.585], ["N", 0.8274, 0.9949, 0.5847], ["N", 0.6598, 0.163, 0.584], ["N", 0.8252, 0.4959, 0.5842], ["N", 0.9929, 0.8293, 0.5848], ["N", 0.9919, 0.3283, 0.5846], ["Ga", 0.1669, 0.6667, 0.5439], ["Ga", 0.3317, 0.9998, 0.5431], ["Ga", 0.1651, 0.1659, 0.5435], ["Ga", 0.3327, 0.5003, 0.5439], ["Ga", 0.4981, 0.8318, 0.5436], ["Ga", 0.4987, 0.3329, 0.5434], ["Ga", 0.6655, 0.6651, 0.5433], ["Ga", 0.8335, 0.9994, 0.5431], ["Ga", 0.666, 0.1666, 0.5427], ["Ga", 0.8323, 0.4998, 0.5429], ["Ga", 0.9992, 0.8331, 0.5434], ["Ga", 0.9997, 0.3328, 0.543], ["N", 0.0, 0.5, 0.5296], ["N", 0.1667, 0.8333, 0.5296], ["N", 0.0, 0.0, 0.5296], ["N", 0.1667, 0.3333, 0.5296], ["N", 0.3333, 0.6667, 0.5296], ["N", 0.3333, 0.1667, 0.5296], ["N", 0.5, 0.5, 0.5296], ["N", 0.6667, 0.8333, 0.5296], ["N", 0.5, 0.0, 0.5296], ["N", 0.6667, 0.3333, 0.5296], ["N", 0.8333, 0.6667, 0.5296], ["N", 0.8333, 0.1667, 0.5296], ["Ga", 0.0, 0.5, 0.4878], ["Ga", 0.1667, 0.8333, 0.4878], ["Ga", 0.0, 0.0, 0.4878], ["Ga", 0.1667, 0.3333, 0.4878], ["Ga", 0.3333, 0.6667, 0.4878], ["Ga", 0.3333, 0.1667, 0.4878], ["Ga", 0.5, 0.5, 0.4878], ["Ga", 0.6667, 0.8333, 0.4878], ["Ga", 0.5, 0.0, 0.4878], ["Ga", 0.6667, 0.3333, 0.4878], ["Ga", 0.8333, 0.6667, 0.4878], ["Ga", 0.8333, 0.1667, 0.4878], ["N", 0.1667, 0.6667, 0.4742], ["N", 0.3333, 1.0, 0.4742], ["N", 0.1667, 0.1667, 0.4742], ["N", 0.3333, 0.5, 0.4742], ["N", 0.5, 0.8333, 0.4742], ["N", 0.5, 0.3333, 0.4742], ["N", 0.6667, 0.6667, 0.4742], ["N", 0.8333, 1.0, 0.4742], ["N", 0.6667, 0.1667, 0.4742], ["N", 0.8333, 0.5, 0.4742], ["N", 0.0, 0.8333, 0.4742], ["N", 1.0, 0.3333, 0.4742], ["Ga", 0.1667, 0.6667, 0.4324], ["Ga", 0.3333, 1.0, 0.4324], ["Ga", 0.1667, 0.1667, 0.4324], ["Ga", 0.3333, 0.5, 0.4324], ["Ga", 0.5, 0.8333, 0.4324], ["Ga", 0.5, 0.3333, 0.4324], ["Ga", 0.6667, 0.6667, 0.4324], ["Ga", 0.8333, 1.0, 0.4324], ["Ga", 0.6667, 0.1667, 0.4324], ["Ga", 0.8333, 0.5, 0.4324], ["Ga", 0.0, 0.8333, 0.4324], ["Ga", 1.0, 0.3333, 0.4324], ["N", 0.0, 0.5, 0.4188], ["N", 0.1667, 0.8333, 0.4188], ["N", 0.0, 0.0, 0.4188], ["N", 0.1667, 0.3333, 0.4188], ["N", 0.3333, 0.6667, 0.4188], ["N", 0.3333, 0.1667, 0.4188], ["N", 0.5, 0.5, 0.4188], ["N", 0.6667, 0.8333, 0.4188], ["N", 0.5, 0.0, 0.4188], ["N", 0.6667, 0.3333, 0.4188], ["N", 0.8333, 0.6667, 0.4188], ["N", 0.8333, 0.1667, 0.4188], ["Ga", 0.0, 0.5, 0.377], ["Ga", 0.1667, 0.8333, 0.377], ["Ga", 0.0, 0.0, 0.377], ["Ga", 0.1667, 0.3333, 0.377], ["Ga", 0.3333, 0.6667, 0.377], ["Ga", 0.3333, 0.1667, 0.377], ["Ga", 0.5, 0.5, 0.377], ["Ga", 0.6667, 0.8333, 0.377], ["Ga", 0.5, 0.0, 0.377], ["Ga", 0.6667, 0.3333, 0.377], ["Ga", 0.8333, 0.6667, 0.377], ["Ga", 0.8333, 0.1667, 0.377], ["N", 0.1667, 0.6667, 0.3633], ["N", 0.3333, 1.0, 0.3633], ["N", 0.1667, 0.1667, 0.3633], ["N", 0.3333, 0.5, 0.3633], ["N", 0.5, 0.8333, 0.3633], ["N", 0.5, 0.3333, 0.3633], ["N", 0.6667, 0.6667, 0.3633], ["N", 0.8333, 1.0, 0.3633], ["N", 0.6667, 0.1667, 0.3633], ["N", 0.8333, 0.5, 0.3633], ["N", 0.0, 0.8333, 0.3633], ["N", 1.0, 0.3333, 0.3633], ["H", 0.3333, 1.0, 0.3416], ["H", 0.1667, 0.1667, 0.3416], ["H", 0.3333, 0.5, 0.3416], ["H", 0.5, 0.8333, 0.3416], ["H", 0.6667, 0.6667, 0.3416], ["H", 0.6667, 0.1667, 0.3416], ["H", 0.8333, 0.5, 0.3416], ["H", 0.0, 0.8333, 0.3416], ["H", 1.0, 0.3333, 0.3416], ["Ga", 0.0097, 0.5058, 0.9995], ["Ga", 0.1746, 0.8396, 0.0002], ["Ga", 0.0045, 0.0022, 0.999], ["Ga", 0.1759, 0.3389, 0.0], ["Ga", 0.3459, 0.6744, 0.9975], ["Ga", 0.341, 0.1729, 0.0006], ["Ga", 0.5062, 0.5051, 0.0073], ["Ga", 0.6735, 0.8395, 0.0011], ["Ga", 0.5058, 0.0041, 0.0003], ["Ga", 0.6765, 0.3386, 0.0003], ["Ga", 0.8432, 0.6694, 0.9995], ["Ga", 0.8404, 0.1729, 0.0014], ["N", 0.1767, 0.6726, 0.0126], ["N", 0.34, 0.0049, 0.014], ["N", 0.1715, 0.1688, 0.0132], ["N", 0.3399, 0.506, 0.0144], ["N", 0.507, 0.8384, 0.0142], ["N", 0.5091, 0.3391, 0.0141], ["N", 0.6752, 0.6718, 0.0137], ["N", 0.8405, 0.0052, 0.0139], ["N", 0.6715, 0.169, 0.0139], ["N", 0.843, 0.5052, 0.0141], ["N", 0.0077, 0.8393, 0.0137], ["N", 0.0082, 0.3398, 0.0141], ["Ga", 0.168, 0.6674, 0.0547], ["Ga", 0.334, 1.0, 0.0555], ["Ga", 0.1667, 0.1665, 0.055], ["Ga", 0.3322, 0.5009, 0.0561], ["Ga", 0.5002, 0.8336, 0.0554], ["Ga", 0.5011, 0.3324, 0.0563], ["Ga", 0.6696, 0.669, 0.0562], ["Ga", 0.8349, 0.0011, 0.0555], ["Ga", 0.667, 0.1664, 0.0555], ["Ga", 0.8352, 0.5009, 0.0553], ["Ga", 0.0015, 0.8347, 0.0552], ["Ga", 0.001, 0.3347, 0.0555], ["N", 0.0, 0.5, 0.0691], ["N", 0.1667, 0.8333, 0.0691], ["N", 0.0, 0.0, 0.0691], ["N", 0.1667, 0.3333, 0.0691], ["N", 0.3333, 0.6667, 0.0691], ["N", 0.3333, 0.1667, 0.0691], ["N", 0.5, 0.5, 0.0691], ["N", 0.6667, 0.8333, 0.0691], ["N", 0.5, 0.0, 0.0691], ["N", 0.6667, 0.3333, 0.0691], ["N", 0.8333, 0.6667, 0.0691], ["N", 0.8333, 0.1667, 0.0691], ["Ga", 0.0, 0.5, 0.1108], ["Ga", 0.1667, 0.8333, 0.1108], ["Ga", 0.0, 0.0, 0.1108], ["Ga", 0.1667, 0.3333, 0.1108], ["Ga", 0.3333, 0.6667, 0.1108], ["Ga", 0.3333, 0.1667, 0.1108], ["Ga", 0.5, 0.5, 0.1108], ["Ga", 0.6667, 0.8333, 0.1108], ["Ga", 0.5, 0.0, 0.1108], ["Ga", 0.6667, 0.3333, 0.1108], ["Ga", 0.8333, 0.6667, 0.1108], ["Ga", 0.8333, 0.1667, 0.1108], ["N", 0.1667, 0.6667, 0.1245], ["N", 0.3333, 1.0, 0.1245], ["N", 0.1667, 0.1667, 0.1245], ["N", 0.3333, 0.5, 0.1245], ["N", 0.5, 0.8333, 0.1245], ["N", 0.5, 0.3333, 0.1245], ["N", 0.6667, 0.6667, 0.1245], ["N", 0.8333, 1.0, 0.1245], ["N", 0.6667, 0.1667, 0.1245], ["N", 0.8333, 0.5, 0.1245], ["N", 0.0, 0.8333, 0.1245], ["N", 1.0, 0.3333, 0.1245], ["Ga", 0.1667, 0.6667, 0.1662], ["Ga", 0.3333, 1.0, 0.1662], ["Ga", 0.1667, 0.1667, 0.1662], ["Ga", 0.3333, 0.5, 0.1662], ["Ga", 0.5, 0.8333, 0.1662], ["Ga", 0.5, 0.3333, 0.1662], ["Ga", 0.6667, 0.6667, 0.1662], ["Ga", 0.8333, 1.0, 0.1662], ["Ga", 0.6667, 0.1667, 0.1662], ["Ga", 0.8333, 0.5, 0.1662], ["Ga", 0.0, 0.8333, 0.1662], ["Ga", 1.0, 0.3333, 0.1662], ["N", 0.0, 0.5, 0.1799], ["N", 0.1667, 0.8333, 0.1799], ["N", 0.0, 0.0, 0.1799], ["N", 0.1667, 0.3333, 0.1799], ["N", 0.3333, 0.6667, 0.1799], ["N", 0.3333, 0.1667, 0.1799], ["N", 0.5, 0.5, 0.1799], ["N", 0.6667, 0.8333, 0.1799], ["N", 0.5, 0.0, 0.1799], ["N", 0.6667, 0.3333, 0.1799], ["N", 0.8333, 0.6667, 0.1799], ["N", 0.8333, 0.1667, 0.1799], ["Ga", 0.0, 0.5, 0.2217], ["Ga", 0.1667, 0.8333, 0.2217], ["Ga", 0.0, 0.0, 0.2217], ["Ga", 0.1667, 0.3333, 0.2217], ["Ga", 0.3333, 0.6667, 0.2217], ["Ga", 0.3333, 0.1667, 0.2217], ["Ga", 0.5, 0.5, 0.2217], ["Ga", 0.6667, 0.8333, 0.2217], ["Ga", 0.5, 0.0, 0.2217], ["Ga", 0.6667, 0.3333, 0.2217], ["Ga", 0.8333, 0.6667, 0.2217], ["Ga", 0.8333, 0.1667, 0.2217], ["N", 0.1667, 0.6667, 0.2353], ["N", 0.3333, 1.0, 0.2353], ["N", 0.1667, 0.1667, 0.2353], ["N", 0.3333, 0.5, 0.2353], ["N", 0.5, 0.8333, 0.2353], ["N", 0.5, 0.3333, 0.2353], ["N", 0.6667, 0.6667, 0.2353], ["N", 0.8333, 1.0, 0.2353], ["N", 0.6667, 0.1667, 0.2353], ["N", 0.8333, 0.5, 0.2353], ["N", 0.0, 0.8333, 0.2353], ["N", 1.0, 0.3333, 0.2353], ["H", 0.3333, 1.0, 0.2571], ["H", 0.1667, 0.1667, 0.2571], ["H", 0.3333, 0.5, 0.2571], ["H", 0.5, 0.8333, 0.2571], ["H", 0.6667, 0.6667, 0.2571], ["H", 0.6667, 0.1667, 0.2571], ["H", 0.8333, 0.5, 0.2571], ["H", 0.0, 0.8333, 0.2571], ["H", 1.0, 0.3333, 0.2571], ["O", 0.7988, 0.1466, 0.6368], ["O", 0.985, 0.9392, 0.8513], ["O", 0.6038, 0.2906, 0.7383], ["Hf", 0.6316, 0.977, 0.6582], ["N", 0.9915, 0.4396, 0.8057], ["N", 0.0185, 0.3342, 0.913], ["Zr", 0.7941, 0.7912, 0.6638], ["Hf", 0.6325, 0.0766, 0.8822], ["N", 0.9816, 0.8047, 0.6898], ["Hf", 0.8139, 0.3105, 0.6596], ["Zr", 0.9874, 0.6563, 0.6588], ["N", 0.8681, 0.69, 0.9604], ["Hf", 0.8289, 0.8143, 0.9373], ["Hf", 0.9452, 0.4841, 0.7194], ["N", 0.3726, 0.6774, 0.958], ["O", 0.0852, 0.2642, 0.7363], ["O", 0.0964, 0.2453, 0.8549], ["Hf", 0.5344, 0.8577, 0.9375], ["Zr", 0.5665, 0.8884, 0.7254], ["Hf", 0.7722, 0.4406, 0.8757], ["N", 0.4484, 0.297, 0.6933], ["O", 0.8129, 0.466, 0.6863], ["O", 0.3027, 0.1922, 0.7488], ["Hf", 0.7427, 0.6711, 0.8242], ["O", 0.658, 0.6813, 0.9144], ["Hf", 0.3048, 0.3531, 0.7328], ["O", 0.1745, 0.8225, 0.8595], ["N", 0.4839, 0.0008, 0.745], ["O", 0.6664, 0.8362, 0.6369], ["O", 0.9805, 0.0039, 0.9584], ["O", 0.6505, 0.309, 0.6374], ["Zr", 0.4621, 0.6323, 0.7678], ["O", 0.8154, 0.5672, 0.7345], ["Hf", 0.5014, 0.3211, 0.8392], ["O", 0.9335, 0.3048, 0.6931], ["O", 0.8167, 0.6666, 0.7856], ["O", 0.2719, 0.444, 0.7695], ["O", 0.3029, 0.4615, 0.6941], ["O", 0.6403, 0.1437, 0.6818], ["O", 0.3192, 0.015, 0.6878], ["O", 0.1527, 0.3247, 0.6376], ["O", 0.5801, 0.4585, 0.8718], ["O", 0.6097, 0.7218, 0.8496], ["O", 0.7096, 0.3408, 0.9628], ["O", 0.2082, 0.6017, 0.8534], ["Zr", 0.022, 0.6967, 0.9338], ["Zr", 0.27, 0.7979, 0.7597], ["Hf", 0.9425, 0.0794, 0.8361], ["N", 0.5735, 0.4855, 0.8095], ["O", 0.1813, 0.6699, 0.9116], ["O", 0.9753, 0.8189, 0.9107], ["Zr", 0.0551, 0.3468, 0.7761], ["O", 0.4628, 0.4668, 0.6377], ["Hf", 0.3052, 0.3358, 0.66], ["O", 0.6475, 0.8099, 0.7549], ["N", 0.1803, 0.3481, 0.9603], ["O", 0.9288, 0.4107, 0.8597], ["O", 0.4843, 0.9189, 0.8533], ["O", 0.2005, 0.9184, 0.7406], ["O", 0.1087, 0.5995, 0.6899], ["O", 0.867, 0.1979, 0.9616], ["Hf", 0.9521, 0.1435, 0.7059], ["Hf", 0.2151, 0.5214, 0.936], ["O", 0.4306, 0.9689, 0.9047], ["O", 0.6729, 0.0605, 0.7949], ["Hf", 0.3135, 0.7807, 0.8791], ["O", 0.3012, 0.484, 0.8968], ["N", 0.5245, 0.4952, 0.7443], ["O", 0.7804, 0.8776, 0.8101], ["O", 0.7762, 0.0739, 0.7393], ["Hf", 0.6789, 0.178, 0.7589], ["O", 0.8912, 0.3424, 0.7502], ["Zr", 0.7993, 0.2657, 0.8231], ["O", 0.9767, 0.9668, 0.6396], ["Zr", 0.3362, 0.0272, 0.9383], ["N", 0.771, 0.0857, 0.8492], ["N", 0.6448, 0.2664, 0.8486], ["O", 0.4885, 0.0043, 0.6364], ["Zr", 0.1698, 0.9961, 0.8683], ["N", 0.3769, 0.7078, 0.7381], ["O", 0.7044, 0.2623, 0.9029], ["Hf", 0.0229, 0.1941, 0.941], ["O", 0.96, 0.4763, 0.6367], ["O", 0.9458, 0.9406, 0.7439], ["O", 0.4645, 0.7512, 0.8985], ["O", 0.7746, 0.9694, 0.6884], ["O", 0.4578, 0.7477, 0.8], ["Hf", 0.8314, 0.9763, 0.7706], ["O", 0.7, 0.0019, 0.9119], ["Hf", 0.6284, 0.4761, 0.7074], ["Zr", 0.4745, 0.168, 0.661], ["O", 0.2311, 0.062, 0.9075], ["O", 0.6933, 0.3136, 0.7904], ["O", 0.3165, 0.1556, 0.8453], ["O", 0.6827, 0.8491, 0.9615], ["O", 0.3114, 0.6498, 0.6414], ["O", 0.1855, 0.8569, 0.9595], ["Hf", 0.3921, 0.1128, 0.726], ["O", 0.4942, 0.9909, 0.9603], ["O", 0.0745, 0.6549, 0.7431], ["O", 0.4812, 0.8301, 0.6855], ["O", 0.1198, 0.147, 0.6875], ["N", 0.8292, 0.6635, 0.6389], ["Hf", 0.1081, 0.4043, 0.8746], ["O", 0.6558, 0.6476, 0.6902], ["O", 0.3701, 0.1802, 0.9624], ["N", 0.3031, 0.1536, 0.6396], ["O", 0.1851, 0.7488, 0.7984], ["O", 0.0271, 0.5158, 0.9585], ["N", 0.961, 0.1584, 0.7952], ["Hf", 0.6689, 0.4735, 0.772], ["Hf", 0.0631, 0.6184, 0.8284], ["Hf", 0.9905, 0.7918, 0.7328], ["O", 0.8659, 0.6055, 0.8438], ["Hf", 0.8427, 0.3447, 0.9362], ["O", 0.8782, 0.5192, 0.9119], ["Zr", 0.1393, 0.9921, 0.665], ["Hf", 0.3031, 0.6377, 0.6822], ["O", 0.1422, 0.8272, 0.6391], ["Hf", 0.5183, 0.6094, 0.8858], ["Hf", 0.6023, 0.892, 0.825]]}, "structure_after_r2scan": {"lattice_angstrom": [[9.567, 5.524, 0.0], [-9.567, 5.524, 0.0], [0.0, 0.0, 46.866]], "sites_fractional": [["Ga", 0.9926, 0.4931, 0.5973], ["Ga", 0.1609, 0.8304, 0.5987], ["Ga", 0.9938, 0.9937, 0.5998], ["Ga", 0.1604, 0.329, 0.5988], ["Ga", 0.3264, 0.659, 0.6021], ["Ga", 0.3241, 0.1624, 0.599], ["Ga", 0.4929, 0.4941, 0.5992], ["Ga", 0.6615, 0.8265, 0.5971], ["Ga", 0.4927, 0.9961, 0.5968], ["Ga", 0.6608, 0.3293, 0.5976], ["Ga", 0.8283, 0.6616, 0.5993], ["Ga", 0.8273, 0.16, 0.5969], ["N", 0.1624, 0.6626, 0.5864], ["N", 0.3262, 0.9961, 0.5848], ["N", 0.158, 0.1608, 0.5849], ["N", 0.3276, 0.4976, 0.5853], ["N", 0.4924, 0.8265, 0.5859], ["N", 0.4937, 0.3278, 0.5849], ["N", 0.6607, 0.66, 0.5851], ["N", 0.8293, 0.9946, 0.5848], ["N", 0.6615, 0.1624, 0.584], ["N", 0.8271, 0.4954, 0.5844], ["N", 0.9951, 0.8293, 0.5848], ["N", 0.9938, 0.328, 0.5847], ["Ga", 0.1671, 0.6666, 0.544], ["Ga", 0.332, 0.9998, 0.5432], ["Ga", 0.1654, 0.1658, 0.5436], ["Ga", 0.3328, 0.5003, 0.5439], ["Ga", 0.4983, 0.8316, 0.5437], ["Ga", 0.499, 0.3328, 0.5435], ["Ga", 0.666, 0.6651, 0.5435], ["Ga", 0.8338, 0.9994, 0.5432], ["Ga", 0.6662, 0.1666, 0.5428], ["Ga", 0.8324, 0.4998, 0.5431], ["Ga", 0.9994, 0.8331, 0.5435], ["Ga", 0.9999, 0.3328, 0.5431], ["N", 0.0, 0.5, 0.5296], ["N", 0.1667, 0.8333, 0.5296], ["N", 0.0, 0.0, 0.5296], ["N", 0.1667, 0.3333, 0.5296], ["N", 0.3333, 0.6667, 0.5296], ["N", 0.3333, 0.1667, 0.5296], ["N", 0.5, 0.5, 0.5296], ["N", 0.6667, 0.8333, 0.5296], ["N", 0.5, 0.0, 0.5296], ["N", 0.6667, 0.3333, 0.5296], ["N", 0.8333, 0.6667, 0.5296], ["N", 0.8333, 0.1667, 0.5296], ["Ga", 0.0, 0.5, 0.4878], ["Ga", 0.1667, 0.8333, 0.4878], ["Ga", 0.0, 0.0, 0.4878], ["Ga", 0.1667, 0.3333, 0.4878], ["Ga", 0.3333, 0.6667, 0.4878], ["Ga", 0.3333, 0.1667, 0.4878], ["Ga", 0.5, 0.5, 0.4878], ["Ga", 0.6667, 0.8333, 0.4878], ["Ga", 0.5, 0.0, 0.4878], ["Ga", 0.6667, 0.3333, 0.4878], ["Ga", 0.8333, 0.6667, 0.4878], ["Ga", 0.8333, 0.1667, 0.4878], ["N", 0.1667, 0.6667, 0.4742], ["N", 0.3333, 1.0, 0.4742], ["N", 0.1667, 0.1667, 0.4742], ["N", 0.3333, 0.5, 0.4742], ["N", 0.5, 0.8333, 0.4742], ["N", 0.5, 0.3333, 0.4742], ["N", 0.6667, 0.6667, 0.4742], ["N", 0.8333, 1.0, 0.4742], ["N", 0.6667, 0.1667, 0.4742], ["N", 0.8333, 0.5, 0.4742], ["N", 0.0, 0.8333, 0.4742], ["N", 1.0, 0.3333, 0.4742], ["Ga", 0.1667, 0.6667, 0.4324], ["Ga", 0.3333, 1.0, 0.4324], ["Ga", 0.1667, 0.1667, 0.4324], ["Ga", 0.3333, 0.5, 0.4324], ["Ga", 0.5, 0.8333, 0.4324], ["Ga", 0.5, 0.3333, 0.4324], ["Ga", 0.6667, 0.6667, 0.4324], ["Ga", 0.8333, 1.0, 0.4324], ["Ga", 0.6667, 0.1667, 0.4324], ["Ga", 0.8333, 0.5, 0.4324], ["Ga", 0.0, 0.8333, 0.4324], ["Ga", 1.0, 0.3333, 0.4324], ["N", 0.0, 0.5, 0.4188], ["N", 0.1667, 0.8333, 0.4188], ["N", 0.0, 0.0, 0.4188], ["N", 0.1667, 0.3333, 0.4188], ["N", 0.3333, 0.6667, 0.4188], ["N", 0.3333, 0.1667, 0.4188], ["N", 0.5, 0.5, 0.4188], ["N", 0.6667, 0.8333, 0.4188], ["N", 0.5, 0.0, 0.4188], ["N", 0.6667, 0.3333, 0.4188], ["N", 0.8333, 0.6667, 0.4188], ["N", 0.8333, 0.1667, 0.4188], ["Ga", 0.0, 0.5, 0.377], ["Ga", 0.1667, 0.8333, 0.377], ["Ga", 0.0, 0.0, 0.377], ["Ga", 0.1667, 0.3333, 0.377], ["Ga", 0.3333, 0.6667, 0.377], ["Ga", 0.3333, 0.1667, 0.377], ["Ga", 0.5, 0.5, 0.377], ["Ga", 0.6667, 0.8333, 0.377], ["Ga", 0.5, 0.0, 0.377], ["Ga", 0.6667, 0.3333, 0.377], ["Ga", 0.8333, 0.6667, 0.377], ["Ga", 0.8333, 0.1667, 0.377], ["N", 0.1667, 0.6667, 0.3633], ["N", 0.3333, 1.0, 0.3633], ["N", 0.1667, 0.1667, 0.3633], ["N", 0.3333, 0.5, 0.3633], ["N", 0.5, 0.8333, 0.3633], ["N", 0.5, 0.3333, 0.3633], ["N", 0.6667, 0.6667, 0.3633], ["N", 0.8333, 1.0, 0.3633], ["N", 0.6667, 0.1667, 0.3633], ["N", 0.8333, 0.5, 0.3633], ["N", 0.0, 0.8333, 0.3633], ["N", 1.0, 0.3333, 0.3633], ["H", 0.3333, 1.0, 0.3416], ["H", 0.1667, 0.1667, 0.3416], ["H", 0.3333, 0.5, 0.3416], ["H", 0.5, 0.8333, 0.3416], ["H", 0.6667, 0.6667, 0.3416], ["H", 0.6667, 0.1667, 0.3416], ["H", 0.8333, 0.5, 0.3416], ["H", 0.0, 0.8333, 0.3416], ["H", 1.0, 0.3333, 0.3416], ["Ga", 0.009, 0.5069, 0.9991], ["Ga", 0.1736, 0.8405, 0.9995], ["Ga", 0.0029, 0.0027, 0.9985], ["Ga", 0.1737, 0.3392, 0.9996], ["Ga", 0.3445, 0.6743, 0.9973], ["Ga", 0.3394, 0.1724, 0.0001], ["Ga", 0.5047, 0.5051, 0.0066], ["Ga", 0.6717, 0.8393, 0.0007], ["Ga", 0.5049, 0.0039, 0.0002], ["Ga", 0.6752, 0.3389, 0.0001], ["Ga", 0.8419, 0.6698, 0.9988], ["Ga", 0.8391, 0.1738, 0.0013], ["N", 0.1758, 0.6738, 0.0124], ["N", 0.339, 0.0051, 0.0138], ["N", 0.1704, 0.1691, 0.013], ["N", 0.3384, 0.5056, 0.0143], ["N", 0.5061, 0.8384, 0.0141], ["N", 0.5073, 0.3388, 0.0139], ["N", 0.6739, 0.6718, 0.0135], ["N", 0.8391, 0.0056, 0.0137], ["N", 0.6705, 0.1696, 0.0139], ["N", 0.8423, 0.5058, 0.0139], ["N", 0.0071, 0.8402, 0.0134], ["N", 0.0068, 0.3406, 0.0141], ["Ga", 0.1679, 0.6677, 0.0544], ["Ga", 0.3337, 0.9999, 0.0552], ["Ga", 0.1664, 0.1664, 0.0548], ["Ga", 0.3321, 0.5009, 0.0559], ["Ga", 0.5001, 0.8337, 0.0552], ["Ga", 0.5009, 0.3324, 0.056], ["Ga", 0.6695, 0.669, 0.0559], ["Ga", 0.8347, 0.0011, 0.0552], ["Ga", 0.6669, 0.1664, 0.0554], ["Ga", 0.8353, 0.5012, 0.0551], ["Ga", 0.0015, 0.8349, 0.0549], ["Ga", 0.0009, 0.3349, 0.0553], ["N", 0.0, 0.5, 0.0691], ["N", 0.1667, 0.8333, 0.0691], ["N", 0.0, 0.0, 0.0691], ["N", 0.1667, 0.3333, 0.0691], ["N", 0.3333, 0.6667, 0.0691], ["N", 0.3333, 0.1667, 0.0691], ["N", 0.5, 0.5, 0.0691], ["N", 0.6667, 0.8333, 0.0691], ["N", 0.5, 0.0, 0.0691], ["N", 0.6667, 0.3333, 0.0691], ["N", 0.8333, 0.6667, 0.0691], ["N", 0.8333, 0.1667, 0.0691], ["Ga", 0.0, 0.5, 0.1108], ["Ga", 0.1667, 0.8333, 0.1108], ["Ga", 0.0, 0.0, 0.1108], ["Ga", 0.1667, 0.3333, 0.1108], ["Ga", 0.3333, 0.6667, 0.1108], ["Ga", 0.3333, 0.1667, 0.1108], ["Ga", 0.5, 0.5, 0.1108], ["Ga", 0.6667, 0.8333, 0.1108], ["Ga", 0.5, 0.0, 0.1108], ["Ga", 0.6667, 0.3333, 0.1108], ["Ga", 0.8333, 0.6667, 0.1108], ["Ga", 0.8333, 0.1667, 0.1108], ["N", 0.1667, 0.6667, 0.1245], ["N", 0.3333, 1.0, 0.1245], ["N", 0.1667, 0.1667, 0.1245], ["N", 0.3333, 0.5, 0.1245], ["N", 0.5, 0.8333, 0.1245], ["N", 0.5, 0.3333, 0.1245], ["N", 0.6667, 0.6667, 0.1245], ["N", 0.8333, 1.0, 0.1245], ["N", 0.6667, 0.1667, 0.1245], ["N", 0.8333, 0.5, 0.1245], ["N", 0.0, 0.8333, 0.1245], ["N", 1.0, 0.3333, 0.1245], ["Ga", 0.1667, 0.6667, 0.1662], ["Ga", 0.3333, 1.0, 0.1662], ["Ga", 0.1667, 0.1667, 0.1662], ["Ga", 0.3333, 0.5, 0.1662], ["Ga", 0.5, 0.8333, 0.1662], ["Ga", 0.5, 0.3333, 0.1662], ["Ga", 0.6667, 0.6667, 0.1662], ["Ga", 0.8333, 1.0, 0.1662], ["Ga", 0.6667, 0.1667, 0.1662], ["Ga", 0.8333, 0.5, 0.1662], ["Ga", 0.0, 0.8333, 0.1662], ["Ga", 1.0, 0.3333, 0.1662], ["N", 0.0, 0.5, 0.1799], ["N", 0.1667, 0.8333, 0.1799], ["N", 0.0, 0.0, 0.1799], ["N", 0.1667, 0.3333, 0.1799], ["N", 0.3333, 0.6667, 0.1799], ["N", 0.3333, 0.1667, 0.1799], ["N", 0.5, 0.5, 0.1799], ["N", 0.6667, 0.8333, 0.1799], ["N", 0.5, 0.0, 0.1799], ["N", 0.6667, 0.3333, 0.1799], ["N", 0.8333, 0.6667, 0.1799], ["N", 0.8333, 0.1667, 0.1799], ["Ga", 0.0, 0.5, 0.2217], ["Ga", 0.1667, 0.8333, 0.2217], ["Ga", 0.0, 0.0, 0.2217], ["Ga", 0.1667, 0.3333, 0.2217], ["Ga", 0.3333, 0.6667, 0.2217], ["Ga", 0.3333, 0.1667, 0.2217], ["Ga", 0.5, 0.5, 0.2217], ["Ga", 0.6667, 0.8333, 0.2217], ["Ga", 0.5, 0.0, 0.2217], ["Ga", 0.6667, 0.3333, 0.2217], ["Ga", 0.8333, 0.6667, 0.2217], ["Ga", 0.8333, 0.1667, 0.2217], ["N", 0.1667, 0.6667, 0.2353], ["N", 0.3333, 1.0, 0.2353], ["N", 0.1667, 0.1667, 0.2353], ["N", 0.3333, 0.5, 0.2353], ["N", 0.5, 0.8333, 0.2353], ["N", 0.5, 0.3333, 0.2353], ["N", 0.6667, 0.6667, 0.2353], ["N", 0.8333, 1.0, 0.2353], ["N", 0.6667, 0.1667, 0.2353], ["N", 0.8333, 0.5, 0.2353], ["N", 0.0, 0.8333, 0.2353], ["N", 1.0, 0.3333, 0.2353], ["H", 0.3333, 1.0, 0.2571], ["H", 0.1667, 0.1667, 0.2571], ["H", 0.3333, 0.5, 0.2571], ["H", 0.5, 0.8333, 0.2571], ["H", 0.6667, 0.6667, 0.2571], ["H", 0.6667, 0.1667, 0.2571], ["H", 0.8333, 0.5, 0.2571], ["H", 0.0, 0.8333, 0.2571], ["H", 1.0, 0.3333, 0.2571], ["O", 0.803, 0.1463, 0.6367], ["O", 0.0061, 0.9411, 0.8479], ["O", 0.6124, 0.2953, 0.738], ["Hf", 0.636, 0.9762, 0.6584], ["N", 0.99, 0.4328, 0.8058], ["N", 0.0179, 0.3363, 0.9125], ["Zr", 0.7977, 0.7906, 0.6638], ["Hf", 0.6447, 0.077, 0.8827], ["N", 0.987, 0.8047, 0.6899], ["Hf", 0.82, 0.3091, 0.6602], ["Zr", 0.9928, 0.6558, 0.6594], ["N", 0.8664, 0.6924, 0.9598], ["Hf", 0.8245, 0.8142, 0.9364], ["Hf", 0.9495, 0.4831, 0.7201], ["N", 0.3724, 0.6769, 0.9579], ["O", 0.0919, 0.273, 0.7361], ["O", 0.105, 0.2394, 0.8557], ["Hf", 0.5314, 0.8562, 0.9364], ["Zr", 0.5723, 0.8892, 0.7256], ["Hf", 0.7736, 0.4387, 0.8753], ["N", 0.453, 0.2967, 0.6931], ["O", 0.8179, 0.4645, 0.6865], ["O", 0.3066, 0.1944, 0.7482], ["Hf", 0.7587, 0.6814, 0.823], ["O", 0.66, 0.67, 0.9127], ["Hf", 0.3122, 0.3576, 0.7327], ["O", 0.1955, 0.8357, 0.8577], ["N", 0.4901, 0.0034, 0.7453], ["O", 0.6708, 0.8357, 0.6369], ["O", 0.9774, 0.0059, 0.9583], ["O", 0.6554, 0.308, 0.6375], ["Zr", 0.4724, 0.6331, 0.7686], ["O", 0.8232, 0.5719, 0.7337], ["Hf", 0.5298, 0.3229, 0.8312], ["O", 0.9349, 0.3, 0.6939], ["O", 0.8374, 0.6808, 0.7843], ["O", 0.281, 0.4468, 0.7698], ["O", 0.3082, 0.462, 0.6939], ["O", 0.644, 0.1425, 0.6817], ["O", 0.3239, 0.0148, 0.6877], ["O", 0.1566, 0.3207, 0.6374], ["O", 0.5921, 0.4608, 0.8661], ["O", 0.6188, 0.7269, 0.8493], ["O", 0.7053, 0.343, 0.9625], ["O", 0.2118, 0.5999, 0.8535], ["Zr", 0.0224, 0.7017, 0.9326], ["Zr", 0.2759, 0.7967, 0.7599], ["Hf", 0.9537, 0.0786, 0.8351], ["N", 0.588, 0.509, 0.8064], ["O", 0.1838, 0.6745, 0.9112], ["O", 0.9754, 0.8248, 0.9111], ["Zr", 0.0638, 0.3475, 0.7764], ["O", 0.4675, 0.4685, 0.6376], ["Hf", 0.3109, 0.3374, 0.6599], ["O", 0.6557, 0.8107, 0.7546], ["N", 0.1752, 0.3488, 0.96], ["O", 0.9348, 0.4131, 0.8598], ["O", 0.4957, 0.9198, 0.8544], ["O", 0.2059, 0.9191, 0.7408], ["O", 0.1129, 0.5975, 0.6901], ["O", 0.8642, 0.2011, 0.9616], ["Hf", 0.9578, 0.1399, 0.7069], ["Hf", 0.2182, 0.5236, 0.935], ["O", 0.4444, 0.9611, 0.9065], ["O", 0.6814, 0.0672, 0.7955], ["Hf", 0.3192, 0.7796, 0.8786], ["O", 0.3014, 0.4788, 0.8965], ["N", 0.5332, 0.4992, 0.7436], ["O", 0.7908, 0.884, 0.8098], ["O", 0.7792, 0.0764, 0.7399], ["Hf", 0.6791, 0.1793, 0.7598], ["O", 0.8908, 0.344, 0.7518], ["Zr", 0.8026, 0.26, 0.8238], ["O", 0.9813, 0.9675, 0.6396], ["Zr", 0.3418, 0.0273, 0.9376], ["N", 0.7831, 0.0865, 0.8494], ["N", 0.6543, 0.2594, 0.8499], ["O", 0.4926, 0.0023, 0.6364], ["Zr", 0.1978, 0.0138, 0.8631], ["N", 0.3834, 0.7077, 0.7381], ["O", 0.7085, 0.2612, 0.9036], ["Hf", 0.0172, 0.1948, 0.9406], ["O", 0.964, 0.4752, 0.6369], ["O", 0.9522, 0.9508, 0.7413], ["O", 0.4648, 0.7407, 0.8984], ["O", 0.7786, 0.9694, 0.6886], ["O", 0.467, 0.7564, 0.7994], ["Hf", 0.8386, 0.9792, 0.7699], ["O", 0.7099, 0.9941, 0.9117], ["Hf", 0.6351, 0.4755, 0.7064], ["Zr", 0.4793, 0.1669, 0.661], ["O", 0.2556, 0.0627, 0.9031], ["O", 0.6659, 0.3073, 0.7931], ["O", 0.3425, 0.1676, 0.8384], ["O", 0.6781, 0.8442, 0.9612], ["O", 0.3136, 0.6478, 0.6418], ["O", 0.1868, 0.8598, 0.9589], ["Hf", 0.3957, 0.1133, 0.7259], ["O", 0.4951, 0.9906, 0.9606], ["O", 0.0802, 0.6551, 0.743], ["O", 0.4868, 0.8302, 0.6856], ["O", 0.125, 0.1461, 0.6879], ["N", 0.834, 0.6623, 0.6393], ["Hf", 0.111, 0.4001, 0.874], ["O", 0.6596, 0.6477, 0.6899], ["O", 0.3643, 0.1763, 0.9617], ["N", 0.3081, 0.1531, 0.6396], ["O", 0.1872, 0.7411, 0.7981], ["O", 0.0272, 0.5207, 0.9585], ["N", 0.9739, 0.1577, 0.7944], ["Hf", 0.6805, 0.484, 0.7704], ["Hf", 0.0645, 0.6123, 0.8283], ["Hf", 0.9959, 0.7944, 0.7335], ["O", 0.8734, 0.6048, 0.8428], ["Hf", 0.8433, 0.3518, 0.9365], ["O", 0.8781, 0.5226, 0.9116], ["Zr", 0.1433, 0.9924, 0.665], ["Hf", 0.3083, 0.6384, 0.6827], ["O", 0.1454, 0.826, 0.6391], ["Hf", 0.5224, 0.6029, 0.884], ["Hf", 0.6111, 0.8925, 0.8255]]}, "definitions": "The barrier for holes is the channel's valence edge less the insulator's, and that for electrons is the insulator's conduction edge less the channel's. By our own rule, the glass's valence edge passes over one filled level for every 20 anions, which in oxides usually puts it 0.2 to 0.7 eV under the highest, and with nitrogen can put it further. Its conduction edge passes over up to as many empty levels that are spread over fewer than ten atoms.", "run_times": ["r²SCAN and HSE06 on the channel's crystal (4 atoms): 11 s on 16 vCPUs (Intel Xeon).", "melt, quench and vibrations of the glass with PET-MAD, 6 runs (104 atoms): 1,671 to 1,793 s each on 4 vCPUs (AMD EPYC).", "r²SCAN relaxation of the glass in the DFT code, 6 runs (104 atoms): 135 to 798 s each on 16 vCPUs (AMD EPYC, Intel Xeon).", "levels of the glass in the DFT code, once with HSE06 and twice with dielectric-dependent PBE0, 6 runs (104 atoms): 417 to 1,026 s each on 16 vCPUs (AMD EPYC, Intel Xeon).", "melt and quench of the insulator on the channel with PET-MAD, 10 runs (289 atoms): 794 to 3,330 s each on 16 vCPUs (AMD EPYC, Intel Xeon).", "r²SCAN relaxation of the stack in the DFT code, 10 runs (379 atoms): 607 to 1,836 s each on 16 vCPUs (AMD EPYC, Intel Xeon)."]}